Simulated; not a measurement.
{"formula": "Na6Sn2S7", "space_group": "C2/c", "property": "electric field gradients and quadrupole couplings", "method": {"name": "r²SCAN", "program": "dft", "known_error": "In our tests on 74 crystals, 83 quadrupole couplings of various elements lay typically 10% from the measured ones, and within 25% four times in five, though small ones can be far off."}, "notes": ["The gradients are for atoms at rest. Vzz is the tensor's principal value of largest size. A coupling is the size of eQVzz/h, for the isotope's tabulated quadrupole moment Q (Stone, IAEA, INDC(NDS)-0833, 2021). A site's number counts its element's sites in the structure's order.", "Spin–orbit coupling is left out, which can move the gradients at and beside Sn. In our tests it moved some heavy elements' by next to nothing, and Bi's in Bi₂Se₃ by over half.", "The remaining notes are on the crystal's structure and ground state.", "The gap in r²SCAN is typically 20 to 30% too narrow, by our tests."], "values": {"sites": {"Na1": {"Vzz_1e21_V_per_m2": -1.05, "asymmetry": 0.55, "Vzz_axis": "towards a neighbouring S", "isotope": "23Na", "quadrupole_coupling_size_MHz": 2.63, "highest_NQR_line_MHz": 1.38}, "Na2": {"Vzz_1e21_V_per_m2": 1.53, "asymmetry": 0.17, "Vzz_axis": "at 77° to its shortest bond (to S)", "isotope": "23Na", "quadrupole_coupling_size_MHz": 3.85, "highest_NQR_line_MHz": 1.94}, "Na3": {"Vzz_1e21_V_per_m2": -0.75, "asymmetry": 0.51, "Vzz_axis": "towards a neighbouring S", "isotope": "23Na", "quadrupole_coupling_size_MHz": 1.88, "highest_NQR_line_MHz": 0.979}, "Na4": {"Vzz_1e21_V_per_m2": -0.77, "asymmetry": 0.75, "Vzz_axis": "towards a neighbouring S", "isotope": "23Na", "quadrupole_coupling_size_MHz": 1.93, "highest_NQR_line_MHz": 1.05}, "Sn": {"Vzz_1e21_V_per_m2": 9.28, "asymmetry": 0.25}, "S1": {"Vzz_1e21_V_per_m2": -12.2, "asymmetry": 0.5, "isotope": "33S", "quadrupole_coupling_size_MHz": 20.5, "highest_NQR_line_MHz": 10.6}, "S2": {"Vzz_1e21_V_per_m2": 15.0, "asymmetry": 0.09, "isotope": "33S", "quadrupole_coupling_size_MHz": 25.2, "highest_NQR_line_MHz": 12.6}, "S3": {"Vzz_1e21_V_per_m2": 14.3, "asymmetry": 0.11, "isotope": "33S", "quadrupole_coupling_size_MHz": 24.0, "highest_NQR_line_MHz": 12.0}, "S4": {"Vzz_1e21_V_per_m2": 13.7, "asymmetry": 0.13, "isotope": "33S", "quadrupole_coupling_size_MHz": 23.0, "highest_NQR_line_MHz": 11.5}}}, "structure": {"cell": {"a": 9.38, "b": 10.741, "c": 15.234, "beta": 105.42}, "sites": [["Na", "4a", 0, 0, 0], ["Na", "4e", 0, 0.0689, 0.25], ["Na", "8f", 0.1004, 0.3565, 0.5742], ["Na", "8f", 0.2237, 0.2287, 0.8631], ["Sn", "8f", 0.159, 0.4118, 0.3644], ["S", "4e", 0, 0.5466, 0.25], ["S", "8f", 0.0408, 0.2294, 0.3966], ["S", "8f", 0.1216, 0.1341, 0.679], ["S", "8f", 0.2029, 0.4376, 0.9845]], "relaxed_in": "r²SCAN", "starting_structure": "a measured one from the Crystallography Open Database"}, "ground_state": {"method": "r²SCAN", "program": "dft", "energy_above_hull_meV_per_atom": 17, "magnetic_order": "none"}, "run_times": {"this_property": ["r²SCAN single point with electric field gradients (30 atoms, 60 k-points): 11 s on 16 vCPUs (AMD EPYC)."]}}